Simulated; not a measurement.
{"fragment": "SiCl3F", "formula": "SiCl3F", "face": "tetragonal MoSi₂(112)", "about": "Part of a network of reactions for the thermal atomic layer deposition of MoSi2 on itself. The slab was cut from the crystal at rev-vdW-DF2's lattice (a = 3.215, c = 7.867 Å), and is 8.3 Å thick, with its lowest 57% of atoms held and Si outermost. In rev-vdW-DF2 it had the lowest surface energy of 19 endings of 9 low-index faces that aren't polar, each in its smallest cell, at chemical potentials midway between those of the film's equilibria with its two neighbouring solids. In rev-vdW-DF2's tests of this slab with Cl, CO and an adatom, a finer k-mesh than the energies' moved an energy of adsorption by up to 0.02 eV (1.8%), a wider cell (where the site was the same) by 0.03 eV (2.3%), and more held layers by 0.09 eV (7.4%), where the percentages are of those energies' mean size. Its outer atoms shift off their symmetric places, in patterns that lie within 0.02 eV a cell of one another. The film is taken to be this form of the crystal, though it may grow in another, or be amorphous.", "method": "Plane-wave PAW DFT. rev-vdW-DF2 made the structures and vibrations, from starts that learned potentials proposed, and r²SCAN+rVV10, optB88-vdW and RPBE are single points on those structures. optB88-vdW is close kin to rev-vdW-DF2, so their agreement shows little, and RPBE has no dispersion, so it binds large fragments too weakly. A star marks what is adsorbed. Each fragment is alone in its cell on a clean face, where a film that grows is crowded and rough. Energies are electronic, with no zero-point energy unless they say so. The slab is Mo24Si60, with its lowest 48 atoms held, in a cell of 1.24 nm² by 27.5 Å, with a dipole correction. Its k-mesh is 2×2 shifted for structures and 3×3 for energies, which are extrapolated from a Gaussian smearing of 0.2 eV. Each energy had a search for lower electronic states. rev-vdW-DF2's also tested for a magnet, and the other methods have spin only where it found one. Free molecules and solids were relaxed in rev-vdW-DF2 too, in cells and meshes of their own, and each method has one cutoff for them and the slab. Atoms count as bonded within 1.22 times the sum of their covalent radii plus 0.1 Å, and hollows of different stacking aren't told apart. Wavenumbers are with the slab held still, so by the reduced mass the stretch of a bond to one of its atoms is too low, by up to about half where that atom is much the lighter.", "search": "The learned potential PET-MAD relaxed 112 starts, which were made by bringing the free molecule down onto the face, so a form that lies behind a barrier isn't among them. It then tried 96 changes to the lowest. Another learned potential relaxed 144 more starts. DFT relaxed 5 of the proposed structures.", "known_errors": ["Against 9 binding energies of H, O and small molecules on Ru, Rh and Ir, derived from measurements, the mean absolute error was 0.33 eV (29% of the mean size) in rev-vdW-DF2, 0.49 (43%) in r²SCAN+rVV10, 0.33 (29%) in optB88-vdW and 0.29 (25%) in RPBE. In rev-vdW-DF2, all of them were too strong. RPBE's error is mostly that of NH₃ and two alkanes, which it binds too weakly or not at all. In rev-vdW-DF2, 7 differences between them of over 0.2 eV (0.61 on average) were 25% off, and 100% had the right sign. So rev-vdW-DF2 missed our pass mark (0.2 eV and 25%, with differences under 50% off and 85% right in sign). Trends between faces are barely tested. No measured case had a halogen, a precursor or a large ligand, or was on Mo or a compound.", "A random 75 early fragments were searched again, about three times as hard and from another seed. In rev-vdW-DF2 that found a state over 0.1 eV lower (3% of a mean formation energy) in 6 of them, by at most 0.8 eV. The larger ones among them had had about 50 to 65 starts on PET-MAD, where later ones have 112."], "adsorption_energy_eV": {"reaction": "SiCl3F(g) → SiCl3F*", "rev-vdW-DF2": -0.39, "r²SCAN+rVV10": -0.4, "optB88-vdW": -0.49, "RPBE": 0.2, "range": "0.69 eV, 186% of their mean size (0.10 eV without RPBE)", "signs": "differ, but only by RPBE's"}, "formation_energy_eV": {"reaction": "HF(g) + SiH4(g) + 3 HCl(g) → SiCl3F* + 4 H2(g)", "rev-vdW-DF2": -4.02, "r²SCAN+rVV10": -4.27, "optB88-vdW": -4.26, "RPBE": -3.01, "range": "1.26 eV, 32% of their mean size (0.25 eV without RPBE)", "signs": "agree"}, "desorption": {"about": "Whole, by detailed balance with an ideal gas, assuming that every collision sticks with no barrier, on 15 sites a nm². It may react sooner. The adsorbate's atoms vibrate harmonically on a rigid slab, with imaginary modes and those under 50 cm⁻¹ raised to that, which understates the entropy of what is loosely bound.", "°C": [200, 300, 400], "rev-vdW-DF2_zero_point_change_on_adsorbing_eV": 0.02, "free_energy_of_adsorption_at_10_Pa_eV": {"rev-vdW-DF2": [0.82, 1.06, 1.29], "r²SCAN+rVV10": [0.81, 1.04, 1.28], "optB88-vdW": [0.72, 0.96, 1.19]}, "log10_rate_constant_per_s": {"rev-vdW-DF2": [12.6, 13.1, 13.4], "r²SCAN+rVV10": [12.4, 12.9, 13.3], "optB88-vdW": [11.5, 12.2, 12.6], "range": [1.1, 0.9, 0.8]}, "unbound_at_this_structure_or_too_weakly_bound_for_a_rate_in": ["RPBE"]}, "in_rev-vdW-DF2": {"bonded": "no bond to the slab", "bonds_to_the_slab_Å": "none, and the nearest contact is 3.48 Å", "own_bonds_Å": {"F1–Si2": 1.59, "Si2–Cl3": 2.03, "Si2–Cl4": 2.04, "Si2–Cl5": 2.03}, "bader_charge_e": -0.04, "bader_charges_e": {"F1": -0.84, "Si2": 2.99, "Cl3": -0.73, "Cl4": -0.73, "Cl5": -0.74}, "work_function_eV": {"clean": 4.58, "with_it": 4.65}, "largest_move_of_a_slab_atom_Å": 0.04, "wavenumbers_cm-1": "8 12 16 36 38 42 153 154 216 261 262 433 593 601 898", "poses_and_their_eV_above_it_on_the_structures_mesh": [["no bond to the slab", 0.0], ["no bond to the slab", 0.04], ["no bond to the slab", 0.06]], "structure_Å": "F1 0.00 0.00 5.36; Si2 0.06 -0.23 3.79; Cl3 2.01 -0.42 3.26; Cl4 -0.96 -1.93 3.37; Cl5 -0.80 1.36 2.88"}, "run_times": ["a search for a fragment's poses with the learned potential PET-MAD (89 atoms): 475 s on 16 vCPUs (AMD EPYC).", "relaxations with a learned potential, and not DFT (89 atoms): 15 s on one shared H100.", "rev-vdW-DF2 relaxation of a slab, 6 runs (84 to 89 atoms): 23 to 295 s each on 16 vCPUs (AMD EPYC).", "rev-vdW-DF2 single point on a slab, with a search for lower electronic states, 3 runs (84 to 89 atoms): 18 to 333 s each on 16 vCPUs (AMD EPYC).", "r²SCAN+rVV10 single point on a slab, with a search for lower electronic states, 2 runs (84 to 89 atoms): 123 to 176 s each on 16 vCPUs (AMD EPYC).", "optB88-vdW single point on a slab, with a search for lower electronic states, 2 runs (84 to 89 atoms): 34 to 51 s each on 16 vCPUs (AMD EPYC).", "RPBE single point on a slab, with a search for lower electronic states, 2 runs (84 to 89 atoms): 23 to 30 s each on 16 vCPUs (AMD EPYC).", "rev-vdW-DF2 force constants of an adsorbate by finite differences in the DFT code (89 atoms): 443 s on 16 vCPUs (AMD EPYC)."]}